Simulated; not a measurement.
{"formula": "FeSb2F8", "space_group": "P-1", "property": "orbital make-up of the electronic states", "method": {"name": "r²SCAN+U+rVV10 (U = 2.5 eV on Fe), with Löwdin's projections of the states", "program": "our DFT code", "known_error": "In our tests on eleven compounds of Cr to Ni, VASP's U, which acts on other orbitals than our DFT code's, gave the d states 1 to 9 points more of the valence edge, in one made the lowest empty state another band's, and moved the d states' centre up by up to 0.4 eV and the anion's p down by up to 0.6 in the five where those were compared, while another choice of orbitals often changes a share by 10 to 60% of itself."}, "notes": ["Our DFT code projects the states on free atoms' orbitals, made orthogonal by Löwdin's method, and our own script averages over energy, so counts and shares are approximate.", "A shell's centre is the mean energy of the middle 80% of its filled states, over all its element's atoms, and its marks are the means around their 10% and 90% points. Its count includes its share of the bonds, so a formally empty shell has one too.", "What a shell has below the lowest energy that is counted, as in the 2s bands of N, O and F, is left out, so its count can be short.", "Energies are from the valence-band top, and states are counted down to −12 eV, or −17 for Sb 5s. A shell may have gaps between its marks, so its centre is a mean and needn't be a level. Weight in a distant band can pull a mark far out, and the centre too.", "The U lowers the filled states of the shell that it acts on and raises the empty ones, so these figures depend on its size.", "The shares of the highest filled and the lowest empty state are means over any states that are degenerate with them. Those within 0.3 eV can differ, since a flatter band nearby can outweigh that state.", "The rest of the states lies in shells that aren't named, such as most elements' outer s, or in no orbital, as between the atoms. Most metals' empty p shells aren't projected on, so their neighbours' counts and shares take in part of that weight.", "These states are calculated without spin–orbit coupling, which would split Sb 5p.", "The remaining notes are on the crystal's structure and ground state.", "In our tests on five chlorides and bromides, the gap in r²SCAN with a U was up to 1.5 eV too narrow. We have tested no fluoride, whose gap may be several eV too narrow.", "r²SCAN+U+rVV10 can choose the wrong magnetic order, or give one to a crystal that really has none.", "With a U, an order of the d orbitals can distort a crystal far more than it really does."], "caution": "The crystal's structure or ground state is in some doubt; see the notes after the results.", "structure": {"cell": {"a": 5.102, "b": 5.735, "c": 5.905, "alpha": 73.57, "beta": 74.88, "gamma": 77.75}, "sites": [["Fe", "1a", 0, 0, 0], ["Sb", "2i", 0.314, 0.34, 0.3344], ["F", "2i", 0.0926, 0.6309, 0.5861], ["F", "2i", 0.2233, 0.6396, 0.0537], ["F", "2i", 0.2405, 0.0575, 0.6688], ["F", "2i", 0.2762, 0.1209, 0.1432]], "relaxed_in": "r²SCAN+U+rVV10 (U = 2.5 eV on Fe)", "starting_structure": "a calculated one from the Alexandria database"}, "values": {"filled_shells": {"Fe 3d": {"electrons_per_atom": 6.1, "centre_eV": -3.22, "lower_mark_eV": -6.5, "upper_mark_eV": -0.3}, "Sb 5s": {"electrons_per_atom": 1.7, "centre_eV": -6.74, "lower_mark_eV": -10.5, "upper_mark_eV": -1.9}, "Sb 5p": {"electrons_per_atom": 1.1, "centre_eV": -5.77, "lower_mark_eV": -7.4, "upper_mark_eV": -2.0}, "F 2p": {"electrons_per_atom": 5.6, "centre_eV": -5.31, "lower_mark_eV": -7.5, "upper_mark_eV": -3.7}}, "shares_within_0.3_eV_of_the_valence_band_top_percent": {"Fe 3d": 94, "F 2p": 5}, "shares_within_0.3_eV_of_the_conduction_band_bottom_percent": {"Sb 5p": 45, "Fe 3d": 34, "F 2p": 8, "Sb 5s": 2, "the rest": 12}, "shares_of_the_highest_filled_state_percent": {"Fe 3d": 93, "F 2p": 6}, "shares_of_the_lowest_empty_state_percent": {"Sb 5p": 53, "Fe 3d": 25, "F 2p": 9, "Sb 5s": 3, "the rest": 11}}, "ground_state": {"method": "r²SCAN+U+rVV10", "program": "our DFT code", "energy_above_hull_meV_per_atom": 24, "magnetic_order": "antiferromagnetic"}, "notes_on_the_results": {"notes": ["The remaining notes are on the crystal's structure and ground state.", "The crystal's relaxation began in space group C2/m with 11 atoms in the primitive cell, and didn't keep that symmetry.", "The electrons with a U may settle in several states, and this is the lowest that a search found in this cell."]}, "run_times": {"this_property": ["Our DFT code, r²SCAN+U+rVV10 single point with density of states (22 atoms, 75 k-points, 600-point k-mesh for the density of states, spin-polarised): 3.3 min on 16 vCPUs (AMD EPYC)."]}}